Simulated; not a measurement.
{"formula": "CaCoN3", "space_group": "Pmma", "property": "Bader charges", "method": {"name": "r²SCAN, with Bader's analysis of the density", "program": "our DFT code", "known_error": "In our tests on over 100 crystals, our DFT code's and VASP's mean charges of an element differed by 0.01 e in the median, and by about 0.3 e at most, in perchlorates, where our DFT code's match a calculation with all the electrons."}, "notes": ["Sites are numbered by element in the order of the structure's list, and are given only where an element's atoms differ by 0.05 e or more.", "A Bader charge is not an oxidation state: in a salt it's usually smaller, and in an alloy it also counts how the atoms share the space.", "Our own script averages the atoms' charges, and gives any maximum of the density on a bond between two like atoms of a non-metal or metalloid to those atoms.", "Electrons between the atoms, as in an electride, count as an atom's unless the density has a maximum there.", "The remaining notes are on the crystal's structure and ground state.", "r²SCAN can give a metal moments that are too large, or that the real one lacks, and can choose the wrong order."], "caution": "The crystal's structure or ground state is in some doubt; see the notes after the results.", "structure": {"cell": {"a": 5.763, "b": 3.399, "c": 7.088}, "sites": [["Ca", "2e", 0.25, 0, 0.1723], ["Co", "2f", 0.25, 0.5, 0.8469], ["N", "2b", 0, 0.5, 0], ["N", "2f", 0.25, 0.5, 0.4386], ["N", "2f", 0.25, 0.5, 0.6015]], "relaxed_in": "r²SCAN", "starting_structure": "a calculated one from the Alexandria database"}, "values": {"mean_charges_e": {"Ca": 1.51, "Co": 0.79, "N": -0.77}, "charges_of_unlike_sites_e": {"N1": -1.52, "N2": -0.38, "N3": -0.41}, "mean_basin_volumes_Å3": {"Ca": 12.8, "Co": 13.7, "N": 14.3}}, "ground_state": {"method": "r²SCAN", "program": "our DFT code", "energy_above_hull_meV_per_atom": 49, "magnetic_order": "antiferromagnetic"}, "notes_on_the_results": {"notes": ["The remaining notes are on the crystal's structure and ground state.", "Another structure of this formula, one from OQMD in space group C2/m, lies 20 meV per atom below the crystal.", "Without a U, r²SCAN may turn an insulating nitride with moments into a metal: in our tests HSE06 opened a gap of over 0.3 eV in 12 of 40 such metals."]}, "run_times": {"this_property": ["Our DFT code, r²SCAN single point with Bader charges (20 atoms, 336 k-points, spin-polarised): 42 s on 16 vCPUs (AMD EPYC)."]}}